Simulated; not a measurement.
{"material": "amorphous In₀.₆Y₀.₄O₀.₉₁N₀.₃₉ on GaAs", "family": "amorphous insulators on silicon, germanium and other cubic channels", "design": {"channel": "GaAs", "host": "In", "guest": "Y", "share": 0.4, "nitrogen": 0.3}, "what": "one cell of amorphous In₀.₆Y₀.₄O₀.₉₁N₀.₃₉", "formula": "In30Y20N20O45", "method": "Quenched from the melt with the learned potential PET-MAD, which also gave the vibrations, and relaxed with its cell in r²SCAN (our DFT code). The gap with vibrations is from one snapshot, so its difference from the gap at rest is noisy. A gap is at Γ. It passes over one filled level for every 20 anions, and up to as many empty ones that are spread over fewer than ten atoms. The optical permittivity is from r²SCAN in VASP.", "check_against_measurements": {"summary": "This method failed its check, against internal photoemission from one group on 12 channels and photoemission from seven groups on silicon. Between channels, a change in the insulator's conduction edge over the channel's valence edge was 0.68 eV off (root mean square), where 0.5 was allowed and predicting no change gives 0.70. A change of insulator was 0.69 eV off for electrons, against 0.64, and 0.87 for holes, against 0.92. Without silica, both were about twice as far off as predicting no change. Against internal photoemission, the conduction edges of insulators other than silica lay 0.5 eV too low on silicon, on average, and 0.5 eV too high on germanium. Barriers for holes were 0.7 eV too high on average, and Al₂O₃'s and HfO₂'s on silicon 0.9 to 2.3 eV too high. Nine of the alloy channels weren't compared, SiGe among them. The channel's gap, which the barrier for electrons subtracts, is unchecked, as are the density, the permittivity and the bonds.", "properties": {}}, "caveats": ["By our own rule, a cell is partly crystallised if its cations' strongest Bragg peak is over half a perfect crystal's. Glassy ones have 0.15 to 0.4 of it, and some lie between.", "The hybrid's gaps of these glasses can miss those of real films by about 2 eV either way. Silica's is 9.9 eV against a measured 8.9 (Afanas'ev and Stesmans, 2000)."], "quench_ps": 13.8, "partly_crystallised": false, "density_g_cm3": 5.808, "optical_permittivity_zz": 5.211, "gap_ev": {"r2scan": 1.252, "hse06": 1.947, "dielectric_dependent_pbe0": 2.245, "dielectric_dependent_pbe0_with_vibrations": 2.059}, "cations": {"In": {"anions_around": 4.4, "median_bond_angstrom": 2.158}, "Y": {"anions_around": 6.15, "median_bond_angstrom": 2.291}}, "largest_force_left_ev_angstrom": 0.041, "structure_from_learned_potential": {"lattice_angstrom": [[12.125, 0.0, 0.0], [0.0, 12.125, 0.0], [0.0, 0.0, 12.125]], "sites_fractional": [["O", 0.0892, 0.1049, 0.5762], ["O", 0.8061, 0.555, 0.122], ["O", 0.9906, 0.7879, 0.917], ["N", 0.396, 0.8638, 0.1891], ["In", 0.5494, 0.912, 0.5709], ["O", 0.2923, 0.202, 0.6922], ["O", 0.9988, 0.3369, 0.9682], ["In", 0.5325, 0.8957, 0.3127], ["Y", 0.7042, 0.1988, 0.1699], ["In", 0.2683, 0.9995, 0.2234], ["N", 0.4502, 0.3807, 0.9947], ["In", 0.7532, 0.7121, 0.523], ["In", 0.1686, 0.459, 0.2982], ["Y", 0.4135, 0.0711, 0.7408], ["In", 0.3568, 0.6726, 0.4412], ["O", 0.3978, 0.604, 0.7742], ["In", 0.1995, 0.9079, 0.7092], ["Y", 0.5986, 0.2977, 0.9142], ["In", 0.5115, 0.5431, 0.6597], ["In", 0.8302, 0.4076, 0.0296], ["O", 0.613, 0.4862, 0.8422], ["N", 0.7113, 0.2721, 0.341], ["O", 0.9842, 0.2692, 0.7388], ["O", 0.9766, 0.9148, 0.3813], ["In", 0.4422, 0.1387, 0.4059], ["In", 0.4806, 0.0602, 0.0999], ["O", 0.6024, 0.1454, 0.0237], ["N", 0.1332, 0.9595, 0.1211], ["O", 0.2417, 0.7086, 0.0461], ["N", 0.6627, 0.5763, 0.5803], ["O", 0.4721, 0.3062, 0.4692], ["In", 0.584, 0.2524, 0.623], ["O", 0.6639, 0.8554, 0.2048], ["Y", 0.0549, 0.2788, 0.1264], ["Y", 0.8119, 0.8573, 0.3133], ["O", 0.7801, 0.3144, 0.8808], ["Y", 0.4726, 0.5498, 0.9236], ["In", 0.6906, 0.1144, 0.414], ["N", 0.9131, 0.8471, 0.1496], ["O", 0.8586, 0.4561, 0.4092], ["O", 0.3571, 0.952, 0.6241], ["N", 0.1998, 0.4101, 0.1274], ["O", 0.0055, 0.298, 0.4906], ["N", 0.5909, 0.9227, 0.7405], ["In", 0.3459, 0.6884, 0.1878], ["Y", 0.9154, 0.5617, 0.2655], ["O", 0.515, 0.7363, 0.9071], ["Y", 0.5737, 0.7666, 0.0783], ["N", 0.5575, 0.0927, 0.5359], ["N", 0.4876, 0.6101, 0.1116], ["Y", 0.3433, 0.8032, 0.9076], ["Y", 0.969, 0.7197, 0.7227], ["In", 0.7878, 0.9434, 0.0712], ["Y", 0.8626, 0.6736, 0.9936], ["O", 0.5744, 0.167, 0.7806], ["Y", 0.0271, 0.4327, 0.8122], ["O", 0.667, 0.3614, 0.083], ["O", 0.0695, 0.5773, 0.3776], ["N", 0.0685, 0.1049, 0.8877], ["O", 0.8524, 0.6949, 0.3745], ["In", 0.0724, 0.7988, 0.0802], ["In", 0.8759, 0.2286, 0.6042], ["O", 0.8974, 0.792, 0.5753], ["In", 0.9659, 0.9567, 0.8713], ["O", 0.0218, 0.9037, 0.7225], ["O", 0.6872, 0.8687, 0.4563], ["N", 0.4288, 0.8902, 0.074], ["O", 0.1409, 0.8816, 0.5475], ["N", 0.4487, 0.8236, 0.4513], ["N", 0.2964, 0.9763, 0.8495], ["O", 0.3573, 0.5508, 0.5595], ["Y", 0.6948, 0.4204, 0.4549], ["O", 0.9332, 0.5221, 0.6802], ["In", 0.656, 0.7838, 0.8165], ["In", 0.1277, 0.168, 0.73], ["In", 0.1594, 0.5493, 0.033], ["Y", 0.7651, 0.4928, 0.7466], ["N", 0.314, 0.1323, 0.0998], ["O", 0.0256, 0.6306, 0.1063], ["In", 0.3294, 0.304, 0.0792], ["Y", 0.2316, 0.5978, 0.7071], ["O", 0.0069, 0.3996, 0.2468], ["In", 0.9913, 0.0024, 0.2278], ["O", 0.7244, 0.8012, 0.981], ["In", 0.1449, 0.1893, 0.4295], ["O", 0.8107, 0.046, 0.2215], ["O", 0.0481, 0.162, 0.2784], ["O", 0.1602, 0.4292, 0.6581], ["In", 0.2885, 0.9155, 0.4658], ["Y", 0.3158, 0.3564, 0.5915], ["O", 0.2163, 0.7574, 0.7858], ["In", 0.707, 0.0462, 0.7855], ["O", 0.2306, 0.77, 0.3677], ["N", 0.5471, 0.0718, 0.2763], ["Y", 0.0248, 0.4776, 0.5323], ["O", 0.3259, 0.5615, 0.3097], ["O", 0.8494, 0.0772, 0.6925], ["Y", 0.0599, 0.7504, 0.4454], ["O", 0.1597, 0.5373, 0.8664], ["In", 0.9098, 0.199, 0.8902], ["O", 0.4737, 0.375, 0.6826], ["O", 0.8577, 0.1151, 0.4642], ["O", 0.7923, 0.6886, 0.7848], ["In", 0.532, 0.4455, 0.1488], ["In", 0.2082, 0.049, 0.9801], ["In", 0.4012, 0.3858, 0.3302], ["N", 0.2441, 0.3421, 0.4079], ["N", 0.8196, 0.0398, 0.9261], ["O", 0.8712, 0.2656, 0.1384], ["Y", 0.9575, 0.9775, 0.5599], ["O", 0.092, 0.6527, 0.5972], ["N", 0.2795, 0.071, 0.3836], ["N", 0.737, 0.3362, 0.6128], ["O", 0.8856, 0.5211, 0.8999], ["Y", 0.8993, 0.2774, 0.3412]]}, "structure_after_r2scan": {"lattice_angstrom": [[12.088, 0.054, -0.041], [0.054, 12.067, 0.126], [-0.041, 0.126, 12.2]], "sites_fractional": [["O", 0.09, 0.1033, 0.5755], ["O", 0.8039, 0.5554, 0.1206], ["O", 0.9923, 0.7876, 0.9194], ["N", 0.398, 0.8622, 0.1888], ["In", 0.5487, 0.9117, 0.5714], ["O", 0.2927, 0.1997, 0.688], ["O", 0.0066, 0.3292, 0.968], ["In", 0.5333, 0.8986, 0.3126], ["Y", 0.7037, 0.1975, 0.1723], ["In", 0.2694, 0.9988, 0.2226], ["N", 0.4481, 0.3793, 0.9916], ["In", 0.7513, 0.7148, 0.5222], ["In", 0.1662, 0.4623, 0.2988], ["Y", 0.4142, 0.0679, 0.7386], ["In", 0.3582, 0.6734, 0.4407], ["O", 0.4011, 0.6053, 0.7728], ["In", 0.1988, 0.9078, 0.7091], ["Y", 0.5983, 0.2955, 0.9129], ["In", 0.5134, 0.5419, 0.6613], ["In", 0.8288, 0.4071, 0.0308], ["O", 0.6132, 0.4862, 0.8401], ["N", 0.7095, 0.2729, 0.3421], ["O", 0.9838, 0.2696, 0.7374], ["O", 0.9763, 0.9153, 0.3815], ["In", 0.4417, 0.1423, 0.4037], ["In", 0.4792, 0.0608, 0.098], ["O", 0.6056, 0.1429, 0.0247], ["N", 0.1327, 0.9605, 0.1211], ["O", 0.2401, 0.7092, 0.0469], ["N", 0.6633, 0.5768, 0.5805], ["O", 0.4739, 0.3088, 0.4699], ["In", 0.5829, 0.2511, 0.6233], ["O", 0.6638, 0.8602, 0.2024], ["Y", 0.0563, 0.2814, 0.1318], ["Y", 0.8109, 0.8608, 0.3126], ["O", 0.7811, 0.315, 0.8827], ["Y", 0.475, 0.5514, 0.9235], ["In", 0.6898, 0.1159, 0.4196], ["N", 0.9137, 0.844, 0.1526], ["O", 0.8562, 0.4565, 0.4085], ["O", 0.3592, 0.9468, 0.625], ["N", 0.2006, 0.4126, 0.1308], ["O", 0.0061, 0.2992, 0.491], ["N", 0.5933, 0.9225, 0.7389], ["In", 0.3481, 0.6876, 0.1867], ["Y", 0.9121, 0.566, 0.265], ["O", 0.514, 0.7383, 0.9082], ["Y", 0.5719, 0.7697, 0.0796], ["N", 0.5545, 0.0926, 0.5362], ["N", 0.4889, 0.6091, 0.1109], ["Y", 0.3405, 0.8036, 0.91], ["Y", 0.9698, 0.7171, 0.7224], ["In", 0.7902, 0.9431, 0.07], ["Y", 0.8635, 0.6728, 0.9917], ["O", 0.5741, 0.1654, 0.7809], ["Y", 0.0301, 0.4295, 0.8137], ["O", 0.6651, 0.3604, 0.0807], ["O", 0.0671, 0.5793, 0.3788], ["N", 0.069, 0.1005, 0.8816], ["O", 0.845, 0.6948, 0.374], ["In", 0.071, 0.7991, 0.0831], ["In", 0.8768, 0.2283, 0.6042], ["O", 0.897, 0.7908, 0.5747], ["In", 0.9657, 0.9554, 0.8666], ["O", 0.0204, 0.9, 0.7207], ["O", 0.6866, 0.876, 0.454], ["N", 0.4243, 0.8921, 0.0712], ["O", 0.1415, 0.8811, 0.5481], ["N", 0.451, 0.8236, 0.4513], ["N", 0.2955, 0.977, 0.8483], ["O", 0.3573, 0.5516, 0.5609], ["Y", 0.6936, 0.4208, 0.4567], ["O", 0.9336, 0.5215, 0.6816], ["In", 0.6561, 0.7822, 0.8187], ["In", 0.1279, 0.1666, 0.727], ["In", 0.1579, 0.5509, 0.0319], ["Y", 0.7673, 0.4902, 0.7487], ["N", 0.3114, 0.1328, 0.097], ["O", 0.0248, 0.6289, 0.1078], ["In", 0.3253, 0.3049, 0.0746], ["Y", 0.2334, 0.5974, 0.7081], ["O", 0.0054, 0.4035, 0.248], ["In", 0.9927, 0.0029, 0.2281], ["O", 0.7242, 0.8014, 0.9819], ["In", 0.1459, 0.1893, 0.43], ["O", 0.8132, 0.0464, 0.218], ["O", 0.048, 0.1626, 0.2806], ["O", 0.1612, 0.428, 0.6602], ["In", 0.2892, 0.9162, 0.4673], ["Y", 0.3158, 0.3572, 0.5903], ["O", 0.2168, 0.7557, 0.7861], ["In", 0.7085, 0.0455, 0.7848], ["O", 0.2299, 0.772, 0.3703], ["N", 0.5447, 0.0759, 0.2744], ["Y", 0.0242, 0.4777, 0.5345], ["O", 0.3274, 0.562, 0.3113], ["O", 0.8493, 0.0736, 0.6895], ["Y", 0.0612, 0.7515, 0.4467], ["O", 0.1597, 0.5371, 0.8663], ["In", 0.9128, 0.1982, 0.8914], ["O", 0.4734, 0.3736, 0.6833], ["O", 0.8588, 0.1173, 0.4648], ["O", 0.7939, 0.6866, 0.7892], ["In", 0.529, 0.4413, 0.1475], ["In", 0.2079, 0.0486, 0.9785], ["In", 0.3988, 0.3863, 0.3299], ["N", 0.2431, 0.3427, 0.4087], ["N", 0.8212, 0.0395, 0.9243], ["O", 0.8717, 0.2682, 0.141], ["Y", 0.9574, 0.9769, 0.5585], ["O", 0.0921, 0.6512, 0.5982], ["N", 0.2802, 0.0716, 0.3811], ["N", 0.736, 0.3354, 0.6145], ["O", 0.889, 0.5177, 0.9019], ["Y", 0.899, 0.2799, 0.3423]]}, "run_times": ["r²SCAN and HSE06 on the channel's crystal in our DFT code (8 atoms): 46 s on 16 vCPUs (Intel Xeon).", "melt, quench and vibrations of the glass with PET-MAD, 6 runs (115 atoms): 1,806 to 2,741 s each on 4 vCPUs (AMD EPYC).", "r²SCAN relaxation of the glass in our DFT code, 6 runs (115 atoms): 207 to 934 s each on 16 vCPUs (AMD EPYC, Intel Xeon).", "levels of the glass in our DFT code, once with HSE06 and twice with dielectric-dependent PBE0, 6 runs (115 atoms): 429 to 728 s each on 16 vCPUs (AMD EPYC, Intel Xeon).", "melt and quench of the insulator on the channel with PET-MAD, 10 runs (241 atoms): 912 to 1,546 s each on 16 vCPUs (AMD EPYC).", "r²SCAN relaxation of the stack in our DFT code, 10 runs (241 atoms): 264 to 825 s each on 16 vCPUs (AMD EPYC, Intel Xeon)."]}